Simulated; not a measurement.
{"formula": "TlNi(SO4)2", "space_group": "C2/m", "property": "a calculation that gave no result", "of": {"calculation": "magnetocrystalline anisotropy", "settings": {"functional": "r2SCAN", "self-consistent": false}}, "method": {"name": "magnetocrystalline anisotropy, for the crystal as relaxed in r²SCAN+U (U = 2.4 eV on Ni)", "program": "dft"}, "notes": ["The remaining notes are on the crystal's structure and ground state.", "r²SCAN+U can choose the wrong magnetic order, or give one to a crystal that really has none."], "caution": "The crystal's structure or ground state is in some doubt; see the notes after the results.", "structure": {"cell": {"a": 8.205, "b": 5.13, "c": 8.086, "beta": 94.13}, "sites": [["Tl", "2a", 0, 0, 0], ["Ni", "2c", 0, 0, 0.5], ["S", "4i", 0.3742, 0, 0.6873], ["O", "4i", 0.2463, 0, 0.5531], ["O", "4i", 0.3171, 0, 0.8545], ["O", "8j", 0.0198, 0.2636, 0.3259]], "relaxed_in": "r²SCAN+U (U = 2.4 eV on Ni)", "starting_structure": "a calculated one from the Alexandria database"}, "ground_state": {"method": "r²SCAN+U", "program": "dft", "energy_above_hull_meV_per_atom": 86, "magnetic_order": "ferromagnetic", "kind_of_order_is_decided_in_this_method": false}, "notes_on_the_results": {"notes": ["The anisotropy is not settled, since the spins' response to spin–orbit coupling could not be solved.", "The remaining notes are on the crystal's structure and ground state.", "Started from a learned potential's guess instead, DFT relaxes the crystal into another form, with space group C2/m and 12.76 Å³ per atom, which is 31 meV per atom lower, and which the energy above the hull doesn't count.", "The magnetic order is undecided, since the lowest states are too close to rank with confidence.", "The crystal comes out as a metal with its U, which suits insulators: a U favours moments, and an order of charges or orbitals that would open a gap can be missed."]}, "run_times": {"this_calculation": ["r²SCAN single point with force-theorem magnetic anisotropy, stopped by an error (12 atoms, 256 k-points, spin-polarised): 76 s on 16 vCPUs (Intel Xeon)."]}}